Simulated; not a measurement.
{"formula": "RbCr5Se8", "space_group": "C2/m", "property": "orbital make-up of the electronic states", "method": {"name": "r²SCAN, with Löwdin's projections of the states", "program": "our DFT code", "known_error": "In our tests on 61 crystals, our DFT code and VASP agreed within 0.05 eV on a centre and 1 point on a share nine times in ten, but another choice of orbitals often changes a share by 10 to 60% of itself, and typically moves a centre by 0.1 eV, or by 0.3 for an early metal's d and 0.7 for a metal's p."}, "notes": ["Our DFT code projects the states on free atoms' orbitals, made orthogonal by Löwdin's method, and our own script averages over energy, so counts and shares are approximate.", "A shell's centre is the mean energy of the middle 80% of its filled states, over all its element's atoms, and its marks are the means around their 10% and 90% points. Its count includes its share of the bonds, so a formally empty shell has one too.", "Energies are from the valence-band top, and states are counted down to −17 eV. A shell may have gaps between its marks, so its centre is a mean and needn't be a level. Weight in a distant band can pull a mark far out, and the centre too.", "The shares of the highest filled and the lowest empty state are means over any states that are degenerate with them. Those within 0.3 eV can differ, since a flatter band nearby can outweigh that state.", "The rest of the states lies in shells that aren't named, such as most elements' outer s, or in no orbital, as between the atoms. Most metals' empty p shells aren't projected on, so their neighbours' counts and shares take in part of that weight.", "These states are calculated without spin–orbit coupling, which would split Rb 4p and Se 4p.", "The remaining notes are on the crystal's structure and ground state.", "r²SCAN can choose the wrong magnetic order, or give one to a crystal that really has none."], "caution": "The crystal's structure or ground state is in some doubt; see the notes after the results.", "values": {"filled_shells": {"Rb 4p": {"electrons_per_atom": 6.0, "centre_eV": -11.59, "lower_mark_eV": -12.0, "upper_mark_eV": -11.5}, "Cr 3d": {"electrons_per_atom": 4.7, "centre_eV": -2.34, "lower_mark_eV": -4.8, "upper_mark_eV": -1.1}, "Se 4p": {"electrons_per_atom": 4.7, "centre_eV": -3.0, "lower_mark_eV": -5.0, "upper_mark_eV": -1.1}}, "shares_within_0.3_eV_of_the_valence_band_top_percent": {"Se 4p": 79, "Cr 3d": 18, "the rest": 3}, "shares_within_0.3_eV_of_the_conduction_band_bottom_percent": {"Cr 3d": 59, "Se 4p": 32, "the rest": 9}, "shares_of_the_highest_filled_state_percent": {"Se 4p": 82, "Cr 3d": 16, "the rest": 3}, "shares_of_the_lowest_empty_state_percent": {"Cr 3d": 66, "Se 4p": 26, "the rest": 8}, "other_spins_edge_below_the_valence_band_top_eV": 0.29, "other_spins_edge_above_the_conduction_band_bottom_eV": 0.73, "top_and_bottom_have_opposite_spins": false}, "structure": {"cell": {"a": 18.975, "b": 3.683, "c": 9.157, "beta": 105.06}, "sites": [["Rb", "2a", 0, 0, 0], ["Cr", "2d", 0, 0.5, 0.5], ["Cr", "4i", 0.1586, 0, 0.4777], ["Cr", "4i", 0.2046, 0, 0.8343], ["Se", "4i", 0.0758, 0, 0.6517], ["Se", "4i", 0.2614, 0, 0.3431], ["Se", "4i", 0.3291, 0, 0.0115], ["Se", "4i", 0.4143, 0, 0.6719]], "relaxed_in": "r²SCAN", "starting_structure": "a calculated one from the Materials Project"}, "ground_state": {"method": "r²SCAN", "program": "our DFT code", "energy_above_hull_meV_per_atom": 0, "magnetic_order": "ferromagnetic"}, "notes_on_the_results": {"notes": ["The highest energy at which Rb 4p holds most of the states is −11.33 eV, and the next band begins 5.30 eV above that.", "The remaining notes are on the crystal's structure and ground state.", "The gap depends on the magnetic order: on the k-points of the final runs in r²SCAN, an order with opposed spins at +2.3 meV per Cr has a gap about 0.4 eV wider than the given order's.", "Without a U, the gap in r²SCAN of a compound with moments on an open d shell can be several times too narrow."]}, "run_times": {"this_property": ["Our DFT code, r²SCAN single point with density of states (14 atoms, 256 k-points, 1,575-point k-mesh for the density of states, spin-polarised): 3.5 min on 16 vCPUs (AMD EPYC)."]}}